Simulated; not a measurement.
{"formula": "BaCd2As2", "space_group": "P-3m1", "property": "point defect", "of": {"defect": "In on Cd's site"}, "method": {"name": "DD-RSH-CAM supercell at one k-point, with the atoms held where r²SCAN+rVV10 left them after a search in PBEsol, and corrected for its size", "program": "VASP 6.6.1, with our DFT code for the band gap and the permittivities, and pydefect 0.10.1 for the correction", "known_error": "Seventeen donors' levels were 0.19 eV from measured ones on average, but the six deeper than 0.1 eV were 0.4 off and the worst 1.7."}, "notes": ["Charges from +1 to −1 were calculated, in a supercell of 50 atoms whose images lie 11.0 Å apart. There, at one mean-value k-point, away from Γ, VASP relaxed ten defect structures with PBEsol, and then, with r²SCAN+rVV10, the best at each charge that the defect held. A relaxation stops, often at its first step in the second functional, once it is predicted to gain under 4 meV more in the first or 8 meV in the second, and that gain is counted. One that runs out of steps may have up to 50 meV left. The size correction (after Kumagai and Oba) uses a static permittivity of 19 to 23 by axis.", "Only the nearest neighbours are listed, so longer bonds may be left out.", "A shallow level's depth isn't the hybrid's own, since the model takes its mass and permittivity from the study in r²SCAN."], "caution": "Some of these results are doubtful; see the notes after them.", "structure": {"cell": {"a": 4.521, "c": 7.688}, "sites": [["Ba", "1a", 0, 0, 0], ["Cd", "2d", "1/3", "2/3", 0.3708], ["As", "2d", "1/3", "2/3", 0.7367]], "relaxed_in": "r²SCAN+rVV10", "starting_structure": "a calculated one from the Materials Project"}, "values": {"host_band_gap_eV": 1.04, "stable_charges": [1, 0], "transition_levels": [{"charges": "+1/0", "above_valence_band_eV": 1.04, "below_conduction_band_eV": 0.0, "kind": "shallow donor"}]}, "ground_state": {"method": "r²SCAN+rVV10", "program": "our DFT code", "energy_above_hull_meV_per_atom": 0, "magnetic_order": "none"}, "notes_on_the_results": {"notes": ["VASP then ran DD-RSH-CAM on two of the defect's structures and on the perfect cell, with the atoms held. Those are the states that were stable in r²SCAN or might become so, and the hybrid hasn't tested any other charge. The valence-band top is the perfect cell's highest level, moved by r²SCAN's step from its k-point to the true top, and the gap of 1.0 eV is DD-RSH-CAM's by our DFT code. DD-RSH-CAM's share of exact exchange falls from 100% at short range to 8% at long range, which is the inverse of the crystal's electronic permittivity, and is half way between at 0.4 Å.", "As the Fermi level rises through the gap, the defect's charge goes from +1 to 0. (+1/0) is shallow: no deeper state of its electron was found, and a hydrogen-like model with a calculated band mass of 0.12 free-electron masses binds it by under 0.01 eV. No negative state was found to be stable in the gap.", "Counting from the valence-band top, the study from r²SCAN+rVV10's energies, in HSE06's gap of 1.0 eV, has (+1/0) shallow, under 0.01 eV from the conduction-band bottom by a hydrogen-like model.", "At a charge of +1, it has 4 As at 2.70 Å and 3 Cd at 3.35 Å, where Cd had 4 As at 2.74 to 2.81 Å and 3 Cd at 3.28 Å.", "In DD-RSH-CAM some of the charge is in a band at a charge of 0, so that state is left out.", "At a charge of −1 the extra electrons spread widely from each of the search's usual starting structures that settled in PBEsol, whose conduction band lies too low. So four distorted starting structures were relaxed again at a k-point where that band lies 0.64 eV higher. None gave a settled structure with those electrons localised in the gap. A DX centre isn't ruled out.", "These further numbers aren't settled. A state at a charge of 0 isn't counted, since some of the charge is in a band. If it is counted, then by DD-RSH-CAM's own states, at +1 and 0, (+1/0) lies 0.01 eV below the conduction-band bottom. The energy of so spread an electron depends on the cell. At its one k-point, the perfect crystal's lowest empty level lies 0.37 eV above the conduction-band bottom, and the electron gains up to 0.14 eV by exchange with itself.", "The remaining notes are on the crystal's structure and ground state.", "Learned potentials relaxed some other structures of this formula and put them higher, and DFT didn't calculate them, so one may still be lower.", "At its size, the gap in r²SCAN+rVV10 is typically 20 to 40% too narrow, by our tests, and can be under half the real one."]}, "run_times": {"this_property": ["Our DFT code, r²SCAN DFPT permittivity and Born charges with their ground state (5 atoms, 320 k-points, 845-point k-mesh for the density and further k-points of its own for the field's response): 3.6 min on 4 vCPUs (Intel Xeon Platinum 8259CL).", "Our DFT code, RPA@r²SCAN dielectric matrix at one q-point with its ground state (5 atoms, 4 k-points, 1,221 empty bands, 150 eV screening cutoff): 11 s on 16 vCPUs (Intel Xeon).", "Our DFT code, DD-RSH-CAM single point (5 atoms, 144 k-points): 42 s on 16 vCPUs (Intel Xeon).", "Our DFT code, DD-RSH-CAM's screened stand-in single point with band energies (5 atoms, 144 k-points, bands at 2 k-points): 62 s on 16 vCPUs (Intel Xeon).", "Our DFT code, r²SCAN single point, 2 runs (5 atoms): 4 s (75 k-points) and 6 s (320 k-points) on 4 vCPUs (AMD EPYC).", "Our DFT code, r²SCAN single point with band energies, 5 runs (5 atoms, 196 k-points): from 5 s (bands at 6 k-points) to 11 s (bands at 118 k-points) on 4 vCPUs (AMD EPYC), summing to 35 s.", "Our DFT code, HSE06 single point with band energies (5 atoms, 144 k-points, bands at 1 k-point): 22 s on 16 vCPUs (AMD EPYC).", "Our DFT code, r²SCAN single point with band energies (5 atoms, 196 k-points, bands at 4 k-points): 13 s on 4 vCPUs (Intel Xeon).", "Our DFT code, r²SCAN DFPT Γ-point phonons, permittivity and Born charges with their ground state (5 atoms, 320 k-points, 845-point k-mesh for the density and further k-points of its own for the field's response): 42 s on 16 vCPUs (AMD EPYC).", "pydefect, finite-size charge corrections, 10 runs: 2 to 3 s each on 4 vCPUs, summing to 25 s.", "Its runs, timed or not, include those on the perfect crystal, and the semilocal search for the defect's structures."]}}